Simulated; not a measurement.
{"material": "amorphous Sn₇₀Zn₃₀ oxide", "nominal_atomic_percent": {"O": 62.96, "Sn": 25.93, "Zn": 11.11}, "how_its_cells_were_made": "The learned potential PET-MAD-S 1.6 cooled 6 melts of about 100 atoms (starting temperature 3200 to 3700 K) at 70 to 81 K/ps, with its pressure corrected to DFT's, to 45% of their starting temperature, and then to 300 K in a few ps. VASP, in r²SCAN+rVV10 without spin, then relaxed each glass's atoms and volume at 0 K. Springs kept the hot anions from pairing. So fast a quench leaves more disorder than a real glass has, and the composition may really crystallise or unmix.", "cells": 6, "density": {"method": "The volume that VASP's r²SCAN+rVV10 gave after the learned potential's quench.", "known_error": "It was 4% from the measured density (root mean square) in 45 oxide glasses and dense films.", "g_per_cm3": 6.37}, "thermal_conductivity": {"method": "Calculated by the harmonic theory of Allen and Feldman, in r²SCAN+rVV10 without spin, by our plane-wave PAW DFT code. That relaxed each cell's atoms again at its volume, to 0.003 eV/Å, and found its force constants by perturbation theory, at 500 eV and Γ. They were interpolated to 4×4×4 wavevectors, with the long-ranged forces of the Born charges. A mode's diffusivity sums its couplings to the others by the heat flux, and we gave that sum's delta function a Gaussian's standard deviation of 1 meV, which is four spacings of the lower half of the modes. The modes have Bose–Einstein statistics, and the structure is frozen at every temperature. Anharmonicity, the long free paths of sound waves, any electrons' heat and a film's interfaces are left out.", "known_error": "It usually reads low, and it failed its check on films. For about 55 bulk oxide glasses at room temperature, it gave a median 0.8 of the measured value, and 0.65 to 1.1 for eight in ten. About a quarter of those were measured as diffusivities, which we multiplied by our own heat capacities. For 19 oxide and nitride films the median was 0.8 too, but that range was 0.5 to 1.6, and it predicted the changes between one laboratory's films no better than assuming none. In–Zn and In–Ga–Zn oxides read 0.45 to 0.75, and no oxide of Hf or Zr could be checked. Other temperatures are nearly unchecked, and the cold values can be much lower still, as Si₃N₄'s was at 100 K.", "numerical_tests": "In tests on three to fourteen oxide cells each, other k-points, a higher cutoff or HSE06 moved the value at 300 K by under 2%. Twice the atoms moved Al₂O₃'s by 2%, and SiO₂'s by −1 ± 8%. VASP's force constants, with our own sum, agreed within 3% in two cells.", "at_300_k_w_per_m_k": 0.817, "its_standard_error_over_the_cells": 0.01, "by_cell_at_300_k_w_per_m_k": {"1": 0.808, "2": 0.801, "3": 0.802, "4": 0.85, "5": 0.774, "6": 0.867}, "thermal_diffusivity_at_300_k_mm2_per_s": 0.323, "by_temperature_w_per_m_k": {"100 K": 0.449, "150 K": 0.596, "200 K": 0.698, "250 K": 0.768, "300 K": 0.817, "400 K": 0.877, "500 K": 0.91, "600 K": 0.93}}, "minimum_thermal_conductivity": {"method": "Cahill and Pohl's formula, for comparison, with the speeds of sound from Voigt's averages of VASP's r²SCAN+rVV10 elastic constants. For those a learned potential proposed how the ions follow a strain.", "known_error": "For about 75 oxides and nitrides, the value at 300 K was a median 1.0 times the measured one, and 0.7 to 1.6 for eight in ten. Such cells' Young's moduli average about a fifth under the measured ones, so the speeds are probably a tenth low.", "longitudinal_and_transverse_speeds_km_per_s": [5.38, 2.77], "at_300_k_w_per_m_k": 0.99, "at_high_temperature_w_per_m_k": 1.1}, "thermodynamics": {"method": "Our harmonic sums over the same r²SCAN+rVV10 modes of our DFT code, at constant volume.", "known_error": "They weren't checked against measurements. They leave out anharmonicity, expansion, the glass transition and the configurational entropy.", "heat_capacity_j_per_g_k": {"100 K": 0.171, "150 K": 0.252, "200 K": 0.315, "250 K": 0.362, "300 K": 0.396, "400 K": 0.44, "500 K": 0.465, "600 K": 0.48}, "vibrational_entropy_at_300_k_j_per_k_and_mole_of_atoms": 20.5, "zero_point_energy_mev_per_atom": 66.3}, "vibrations": {"method": "Our sums over the same harmonic r²SCAN+rVV10 modes and Allen–Feldman diffusivities of our DFT code, with the cells pooled. A participation ratio is 1 where all atoms share a mode's energy equally.", "known_error": "They weren't checked against measurements. In four cells of various glasses, VASP's wavenumbers agreed within about 5 cm⁻¹ (root mean square). So small a cell describes the lowest band poorly, and overstates a localised mode's participation ratio.", "columns": ["per cent of the modes", "their mean diffusivity in mm²/s", "per cent of the conductivity at 300 K", "their mean participation ratio at Γ", "per cent of the infrared intensity at Γ, by the Born charges of every cell"], "by_wavenumber_per_cm": {"0 to 50": [1.2, 1.073, 5.4, 0.2, 0.1], "50 to 100": [8.1, 0.483, 15.6, 0.26, 1.0], "100 to 150": [11.1, 0.421, 18.3, 0.32, 1.9], "150 to 200": [9.8, 0.405, 15.2, 0.38, 4.2], "200 to 250": [9.4, 0.33, 11.4, 0.41, 6.6], "250 to 300": [8.3, 0.265, 7.7, 0.4, 8.8], "300 to 350": [6.2, 0.207, 4.3, 0.33, 8.5], "350 to 400": [5.0, 0.179, 2.8, 0.24, 8.2], "400 to 450": [5.9, 0.212, 3.6, 0.24, 13.0], "450 to 500": [6.6, 0.256, 4.5, 0.27, 13.7], "500 to 550": [6.1, 0.256, 3.8, 0.25, 9.8], "550 to 600": [5.5, 0.235, 2.9, 0.23, 8.3], "600 to 650": [5.0, 0.211, 2.1, 0.18, 5.9], "650 to 700": [4.9, 0.172, 1.5, 0.17, 4.4], "700 to 750": [3.9, 0.117, 0.7, 0.13, 3.1], "750 to 800": [2.4, 0.059, 0.2, 0.06, 1.9], "800 to 850": [0.6, 0.025, 0.0, 0.02, 0.4], "850 to 900": [0.1, 0.008, 0.0, 0.02, 0.1]}}, "dielectric_response": {"method": "Perturbation theory in r²SCAN+rVV10 by our DFT code, on a shifted 2×2×2 mesh, with the ions' part from the harmonic modes at Γ. One soft mode can dominate that part in a cell, so these are medians over every cell.", "known_error": "These weren't themselves checked against measurements. In 356 oxide cells both constants were a median 2% above those of a method in VASP, whose static constant erred by about 25% against measured oxides. That one was 1.6 to 1.8 times too high for five of nine films with much La or Zr, and only 0.4 to 0.6 of the four highest measured constants, those of Nb₂O₅, SrTa₂O₆, LaLuO₃ and a bismuth borate.", "electronic_dielectric_constant": 4.28, "static_dielectric_constant": 14.1, "mean_born_charges_e": {"O": -2.07, "Sn": 4.07, "Zn": 2.22}}, "run_times": ["r²SCAN+rVV10 relaxation, perturbation theory with a field and Allen–Feldman sums in our DFT code, 6 runs (100 to 102 atoms): 596 to 741 s each on 16 vCPUs (AMD EPYC)."]}